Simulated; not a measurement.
{"step": "chd* → cyclo[CH2CHCHCHCHCH]* + H*", "covered_by": "(MeCp)*, 3 in the cell, or 1.9 a nm²", "abbreviations": {"MeCp": "methylcyclopentadienyl, C6H7", "chd": "1,3-cyclohexadiene, C6H8"}, "face": "Rh(111)", "about": "Part of a network of reactions for the thermal atomic layer deposition of Rh on itself. The slab was cut from the crystal at rev-vdW-DF2's lattice (a = 3.811 Å), and is 6.6 Å thick, with its lowest 50% of atoms held. In rev-vdW-DF2's tests of this slab with Cl, CO and an adatom, a finer k-mesh than the energies' moved an energy of adsorption by up to 0.01 eV (0.6%), a wider cell (where the site was the same) by 0.04 eV (2.1%), and more held layers by 0.06 eV (3.0%), where the percentages are of those energies' mean size. The clean slab has no moment in rev-vdW-DF2, but r²SCAN+rVV10 has a magnetic state that is 3 meV an atom lower, which isn't used.", "method": "Plane-wave PAW DFT in our DFT code. rev-vdW-DF2 made the structures and vibrations, from starts that learned potentials proposed, and r²SCAN+rVV10, optB88-vdW and RPBE are single points on those structures. optB88-vdW is close kin to rev-vdW-DF2, so their agreement shows little. RPBE has no dispersion, so it binds large fragments too weakly, to the slab and to each other. A star marks what is adsorbed. Energies are electronic, with no zero-point energy unless they say so. PET-MAD ran with D3 dispersion. The slab is Rh100, with its lowest 50 atoms held, in a cell of 1.57 nm² by 25 Å, with a dipole correction. Its k-mesh is 2×2 shifted for structures and 3×3 for energies, which are extrapolated from a Gaussian smearing of 0.2 eV. Each energy had a search for lower electronic states. rev-vdW-DF2's also tested for a magnet, and the other methods have spin only where it found one. In a bond or a structure the slab's atoms are marked (s) and the layer's (l), and z is from the slab's highest atom under the layer alone. Atoms count as bonded within 1.22 times the sum of their covalent radii plus 0.1 Å, and hollows of different stacking aren't told apart. Wavenumbers are with the slab held still, so by the reduced mass the stretch of a bond to one of its atoms is too low, by up to about half where that atom is much the lighter. The layer is held still too, so the stretch of a heavy atom's bond to one of its light atoms can be several times too low. The layer's copies are spectators, and whatever the equation names is added to them. Every structure has that same count, which stay whole on the slab but are arranged anew, and its energy is taken against the layer alone, as its own search arranged it, which needn't be the lowest way. What is added can squeeze the spectators into the rest of a small cell, which can cost more than on a wide face at this coverage. Only a metal atom that is added, bare or in a complex, may bond to spectators, and not if one of its ligands is their like. Any other bond to one counts as another species, and so as another step. Whether such a layer would form, or last at a process's temperature, isn't tested here. Each reactant and product is at its lowest found, in a cell of its own with the whole layer.", "the_layer_alone_in_rev-vdW-DF2": {"copies_by_their_bonds": {"C to 1 Rh (×5)": 3}}, "search": "The learned potential PET-MAD began 18 scans and 40 guesses with the bonds half made, tried tops in 112 further arrangements of the spectators, and refined the lowest. DFT tried 3 of its lowest paths, and a lower one may exist. Moves between sites, of the spectators too, are taken to be faster than the step.", "known_errors": ["Against 15 barriers of small molecules on Ru, Rh, Ir and NiAl, derived from measurements (three are those of functionals that match molecular beams, one of them RPBE), the mean absolute error was 0.41 eV (46% of the mean size) in rev-vdW-DF2, 0.50 (55%) in r²SCAN+rVV10, 0.35 (39%) in optB88-vdW and 0.16 (18%) in RPBE. On average rev-vdW-DF2 put the 7 from the gas 0.56 eV (77%) too low, the 5 splittings on the surface 0.29 eV (31%) too low and the 3 recombinations 0.28 eV (22%) too high. In rev-vdW-DF2, 29 differences between them of over 0.2 eV (0.87 on average) were 58% off, and 86% had the right sign. So rev-vdW-DF2 missed our pass mark (0.2 eV and 25%, with differences under 50% off and 85% right in sign). RPBE met it. Trends between faces are barely tested. No measured case had a halogen, a precursor or a large ligand, or was on Mo or a silicide.", "That check is of clean faces. Among spectators only two values were checked, water's binding among O on Ru and CO's barrier to burning among O on Rh (with 0.44 of a layer, against the measured 0.5), and the mean absolute error was 0.18 eV (20% of the mean size) in rev-vdW-DF2, 0.33 (37%) in r²SCAN+rVV10, 0.18 (21%) in optB88-vdW and 0.27 (30%) in RPBE. These are too few for a pass.", "A lower arrangement may exist. A fragment that is no step's reactant has seldom had such a start.", "Of 161 random states and tops on covered faces, a search twice as long from another seed found one lower by over 0.1 eV for 29 (18%), by 1.12 eV at most, and only a higher one for 25. It found one for 1 of the 2 that had none.", "In 14 random cases with no spin in the narrower cells, VASP's r²SCAN+rVV10 gave the saddles' heights over their two ends within 0.008 eV of this program's on average (1.0% of their mean size), and 0.04 eV at worst."], "outcome": "The top is a saddle that was converged on DFT's forces, with a negative curvature along its mode. DFT relaxations from its two sides gave the structures before and after it. Those could stop at 0.05 eV/Å, so either may be a shelf and no true minimum. The saddle's mode hardly changes the reacting C–H distance, so it's mainly another motion, such as a turn, a slide or an approach to the slab.", "top_above_the_reactants_eV": {"covered": {"rev-vdW-DF2": 0.37, "r²SCAN+rVV10": 0.38, "optB88-vdW": 0.42, "RPBE": 0.4, "range": "0.05 eV, 13% of their mean size (0.05 eV without RPBE)"}, "clean": {"rev-vdW-DF2": 0.29, "r²SCAN+rVV10": 0.28, "optB88-vdW": 0.32, "RPBE": 0.31}}, "top_above_the_free_molecule_eV": {"covered": {"rev-vdW-DF2": -1.77, "r²SCAN+rVV10": -2.15, "optB88-vdW": -1.7, "RPBE": 0.34, "range": "2.49 eV, 167% of their mean size (0.45 eV without RPBE)", "signs": "differ, but only by RPBE's"}, "clean": {"rev-vdW-DF2": -2.11, "r²SCAN+rVV10": -2.53, "optB88-vdW": -1.98, "RPBE": -0.39}}, "rise_of_the_top_from_the_clean_face_eV": {"rev-vdW-DF2": 0.33, "r²SCAN+rVV10": 0.38, "optB88-vdW": 0.28, "RPBE": 0.73, "range": "0.45 eV, 105% of their mean size (0.10 eV without RPBE)", "signs": "agree"}, "rates": {"about": "By transition-state theory, at kT/h over the highest in free energy of the top and the two sides, with no tunnelling, diffusion or count of equivalent paths. Where two fragments meet, a constant is per site, and is to be multiplied by both coverages. The adsorbate's atoms vibrate harmonically on a rigid slab, with imaginary modes and those under 50 cm⁻¹ raised to that, which understates the entropy of what is loosely bound. They leave out the layer's own vibrations and the entropy of its arrangements. The products apart have no energy here, so no rise to them is counted.", "°C": [200, 300, 400], "forward": {"rev-vdW-DF2_zero_point_change_to_the_top_eV": -0.04, "rev-vdW-DF2_prefactor_over_the_top_at_300_°C_per_s": "7.6e+12", "log10_rate_constant_per_s": {"rev-vdW-DF2": [9.3, 10.0, 10.4], "r²SCAN+rVV10": [9.3, 9.9, 10.4], "optB88-vdW": [8.8, 9.6, 10.1], "RPBE": [9.1, 9.8, 10.3], "range": [0.5, 0.4, 0.3], "range_without_RPBE": [0.5, 0.4, 0.3]}}, "from_the_gas": {"about": "Of an ideal gas that is trapped at every collision, and then either leaves or takes this step, on 15 sites a nm². It assumes a free way to where the path begins, which may be a ready hole in the layer, so the real chance may be orders of magnitude lower.", "collisions_per_site_and_s_at_10_Pa": [9000.0, 8200.0, 7600.0], "log10_chance_per_collision_if_the_way_in_is_free": {"rev-vdW-DF2": [0.0, 0.0, 0.0], "r²SCAN+rVV10": [0.0, 0.0, 0.0], "optB88-vdW": [0.0, 0.0, 0.0], "RPBE": [-8.8, -8.2, -7.7], "range": [8.8, 8.2, 7.7], "range_without_RPBE": [0.0, 0.0, 0.0]}}}, "in_rev-vdW-DF2": {"apart": {"chd*": "C to 1 Rh (×4)", "H*": "H to 3 Rh"}, "along_the_path": {"before": {"eV_against_the_top_on_the_structures_mesh": -0.34, "parting_C7–H9_Å": 1.1, "bonded": "C to 1 Rh (×4)"}, "top": {"eV_against_the_top_on_the_structures_mesh": 0.0, "parting_C7–H9_Å": 1.16, "bonded": "C to 1 Rh (×5)"}, "after": {"eV_against_the_top_on_the_structures_mesh": -0.66, "parting_C7–H9_Å": 2.46, "bonded": "C to 1 Rh (×5); H to 3 Rh"}}, "at_the_top": {"bonds_to_the_slab_Å": {"C1–Rh(s)": [2.21], "C3–Rh(s)": [2.13], "C5–Rh(s)": [2.17], "C7–Rh(s)": [2.5], "C13–Rh(s)": [2.15]}, "own_bonds_Å": {"C1–C3": 1.46, "C3–C5": 1.46, "C5–C7": 1.51, "C7–H9": 1.16, "C7–C10": 1.53, "C1–C13": 1.43, "C10–C13": 1.51}, "bader_charge_e": -0.21, "bader_charges_e": {"C1": -0.09, "C3": -0.07, "C5": -0.09, "C7": -0.02, "C10": 0.06, "C13": -0.07}, "work_function_eV": {"the_layer_alone": 3.85, "with_it": 3.61}, "wavenumbers_cm-1": "138i 90 121 125 177 321 350 409 506 530 550 696 739 784 804 819 864 885 925 956 974 1050 1087 1113 1140 1190 1231 1277 1309 1330 1352 1387 1397 1412 2227 2872 2909 2940 2955 2967 2989 3017", "to_the_nearest_spectators_Å": ["H12–H(l) 1.95", "H6–H(l) 2.27", "H2–H(l) 2.55"], "structure_Å": "C1 0.00 0.00 1.94; H2 0.97 -0.50 2.11; C3 0.00 1.46 1.90; H4 0.84 1.98 2.37; C5 -1.30 2.13 1.91; H6 -1.24 3.20 2.17; C7 -2.54 1.44 2.42; H8 -3.02 2.05 3.20; H9 -3.38 1.43 1.61; C10 -2.35 -0.01 2.85; H11 -2.12 -0.04 3.94; H12 -3.30 -0.56 2.72; C13 -1.21 -0.73 2.15; H14 -1.10 -1.78 2.45; Rh(s) -0.91 -0.61 0.02; Rh(s) 0.45 1.76 -0.16; Rh(s) -2.23 1.82 -0.03; H(l) -3.75 -2.43 2.45; H(l) -2.36 5.15 2.44; H(l) 3.42 0.13 2.44"}}, "notes": ["Some of the clean face's values are from a cell of another width.", "On the clean face, the saddle's mode hardly changes the reacting C–H distance, so it's mainly another motion, such as a turn, a slide or an approach to the slab."], "doubts": ["The barrier to getting through the layer from the gas has no estimate here, and may be what limits this step."], "run_times": ["a search for a fragment's layers with the learned potential PET-MAD (191 atoms): 3,828 s on 16 vCPUs (AMD EPYC).", "anneals by molecular dynamics, and relaxations with a learned potential, and not DFT (139 atoms): 109 s on one shared H100.", "relaxations with a learned potential, and not DFT (139 atoms): 2 s on one shared H100.", "rev-vdW-DF2 relaxation of a slab in our DFT code, 4 runs (139 atoms): 261 to 433 s each on 16 vCPUs (AMD EPYC).", "a run of our DFT code that needed more memory (139 atoms): 1,418 s on 16 vCPUs (AMD EPYC).", "rev-vdW-DF2 single point on a slab in our DFT code, with a search for lower electronic states (139 atoms): 635 s on 32 vCPUs (AMD EPYC).", "a search for a fragment's poses with the learned potential PET-MAD (114 atoms): 579 s on 16 vCPUs (AMD EPYC).", "a search for a step's saddles with the learned potential PET-MAD, 2 runs (114 to 153 atoms): 779 to 2,697 s each on 16 vCPUs (AMD EPYC, Intel Xeon).", "a search for a fragment's poses among spectators with the learned potential PET-MAD (153 atoms): 707 s on 16 vCPUs (Intel Xeon).", "rev-vdW-DF2 search for a saddle and its ends in our DFT code, with the learned potential PET-MAD choosing the steps (153 atoms): 1,998 s on 16 vCPUs (AMD EPYC).", "rev-vdW-DF2 single point on a slab in our DFT code, with a search for lower electronic states, 3 runs (139 to 153 atoms): 92 to 1,917 s each on 16 vCPUs (AMD EPYC, Intel Xeon).", "r²SCAN+rVV10 single point on a slab in our DFT code, with a search for lower electronic states, 2 runs (139 to 153 atoms): 591 to 1,041 s each on 16 vCPUs (AMD EPYC, Intel Xeon).", "optB88-vdW single point on a slab in our DFT code, with a search for lower electronic states, 2 runs (139 to 153 atoms): 142 to 456 s each on 16 vCPUs (AMD EPYC, Intel Xeon).", "RPBE single point on a slab in our DFT code, with a search for lower electronic states, 2 runs (139 to 153 atoms): 117 to 270 s each on 16 vCPUs (AMD EPYC, Intel Xeon).", "rev-vdW-DF2 force constants of an adsorbate by finite differences in our DFT code, 3 runs (153 atoms): 1,061 to 1,665 s each on 16 vCPUs (AMD EPYC, Intel Xeon)."]}